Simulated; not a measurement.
{"series": "In on the Al site of amorphous Al₂O₃ in a stack of amorphous Al₂O₃ on amorphous InGaZnO₄, by its depth at interface 2, amorphous InGaZnO₄ over amorphous Al₂O₃", "what_changes": "its depth, and with it the local bonds and strain, and the potential of any built-in field, which in a glass is an accident of this small cell", "about": "These values are gathered from the members' own records, and the series may have further members that aren't given here. A pair of members is compared in the methods that have both. The methods disagree on it if two put it in opposite orders, each by more than any stated margin, and it's otherwise too close to tell if one is within that margin. Signs are counted likewise. A percentage is null where the mean size is within the margin. Agreement between methods doesn't show that they're right.", "quantities": [{"quantity": "the formation energy of charge 0, in eV, with atoms exchanged with their elements", "methods_and_checks": ["Plane-wave PAW DFT, with waves that fade out about a cutoff of 510 eV and end at 561, the one k-point (¼, ¼, ¼) and 0.01 eV of Gaussian smearing. The meta-GGA r²SCAN and the screened hybrid HSE06 each relaxed all the atoms, at a fixed lattice. Each cell is a periodic stack of 200 to 350 atoms or so, and a charge's images are corrected for in a model of layered dielectrics. Each charge has the lowest form that a search found near that site with the charge kept at the defect. Where a level lies outside the stack's gap, one of its charges is only metastable, and may lie several eV over a form that gives its carrier to the bands. A layer's band edges are calculated apart, in the same functional on a k-mesh, and lined up by the potential at its inner atoms. They are the bulk material's, and lack a thin layer's confinement, though a monolayer's are those of the lone sheet. A crystal's have r²SCAN's shift from spin–orbit coupling, which nothing else has, and a glass's lie in the tails of its bands. Against 10 measured levels of dangling bonds at Si and SiC under SiO₂, HSE06 was 0.58 eV off on average (28% of the gap). That failed our check, as it did no better between like cases than predicting no change. On Si its +1/0 levels were on average 0.31 eV too low (28%), and its 0/−1 levels 0.13 eV too high (12%). On SiC those of a C adatom over a second-layer C, which may not be the measured centre, were 2.01 eV too high (62%). Against 46 measured levels of main-group defects in bulk crystals, placed in the middle of such stacks' channels, HSE06 gave a value for 43, and was 0.13 eV off on average (7% of the gap). That missed our marks, but beat predicting no change between like cases. Against 24 measured levels of transition metals placed likewise, HSE06 was 0.18 eV off on average (13% of the gap). That passed our check. Against 9 measured levels in insulators, which are less surely assigned, HSE06 gave a value for 7, and was 0.54 eV off on average (8% of the insulator's calculated gap), mostly too low. That missed our marks, but beat predicting no change between like cases. Against 36 measured valence offsets at insulators, HSE06 was 0.73 eV off on average (36% of their size), mostly too low. That missed our marks, but beat predicting no change between like cases. HSE06's isotropic hyperfine couplings were a median of 22% from 9 measured ones. That missed our marks, but beat predicting no change between like cases."], "members": [{"member": "4.5 Å into the amorphous Al₂O₃ from interface 2, amorphous InGaZnO₄ over amorphous Al₂O₃ (at Al151, which was bonded to five O)", "note": "In a cell of twice the area, charge 0 relaxed to other bonds, which is part of its change there.", "HSE06": 4.22, "HISS": 4.22, "r²SCAN": 4.08}, {"member": "2.0 Å into the amorphous Al₂O₃ from interface 2, amorphous InGaZnO₄ over amorphous Al₂O₃ (at Al166, which was bonded to four O)", "HSE06": 5.02, "HISS": 5.19, "r²SCAN": 4.84}, {"member": "1.4 Å into the amorphous Al₂O₃ from interface 2, amorphous InGaZnO₄ over amorphous Al₂O₃ (at Al170, which was bonded to four O)", "HSE06": 4.46, "HISS": 4.59, "r²SCAN": 4.26}, {"member": "0.4 Å into the amorphous Al₂O₃ from interface 2, amorphous InGaZnO₄ over amorphous Al₂O₃ (at Al181, which was bonded to four O)", "HSE06": 5.0, "HISS": 5.11, "r²SCAN": 4.87}], "agreement": {"margin": 0.05, "all methods": {"on_each_member's_sign": {"agree": 4, "disagree": 0}, "on_each_pair's_order": {"agree": 5, "disagree": 0, "too_close_to_tell": 1}}, "HISS against HSE06": {"on_each_member's_sign": {"agree": 4, "disagree": 0}, "on_each_pair's_order": {"agree": 5, "disagree": 0, "too_close_to_tell": 1}, "mean_difference": 0.103, "mean_absolute_difference_as_percent_of_the_mean_size": 2.2, "mean_absolute_difference_in_changes_between_members_as_percent_of_their_mean_size": 18.0}, "r²SCAN against HSE06": {"on_each_member's_sign": {"agree": 4, "disagree": 0}, "on_each_pair's_order": {"agree": 5, "disagree": 0, "too_close_to_tell": 1}, "mean_difference": -0.162, "mean_absolute_difference_as_percent_of_the_mean_size": 3.5, "mean_absolute_difference_in_changes_between_members_as_percent_of_their_mean_size": 8.5}}}]}